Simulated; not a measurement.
{"formula": "TmNiB4", "space_group": "Pbam", "property": "Bader charges", "method": {"name": "r²SCAN, with Bader's analysis of the density", "program": "our DFT code", "known_error": "In our tests on ten compounds of lanthanides with 4f in the core, our DFT code's charge on the lanthanide was 0.03 to 0.08 e higher than VASP's, and no other element's differed by more."}, "notes": ["A Bader charge is not an oxidation state: in a salt it's usually smaller, and in an alloy it also counts how the atoms share the space.", "Our own script averages the atoms' charges, and gives any maximum of the density on a bond between two like atoms of a non-metal or metalloid to those atoms.", "Electrons between the atoms, as in an electride, count as an atom's unless the density has a maximum there.", "The remaining notes are on the crystal's structure and ground state.", "A real form can lie above another if it is made at high pressure or temperature. DFT can also misrank two forms, as r²SCAN puts rutile above anatase, and hcp Co above bcc.", "Tm is calculated as trivalent, with its 4f electrons held in the core, so their moment and levels are left out. Its PAW file is pslibrary's, regenerated with an added f projector that was set by agreement with VASP."], "structure": {"cell": {"a": 5.855, "b": 11.356, "c": 3.364}, "sites": [["Tm", "4g", 0.1271, 0.1502, 0], ["Ni", "4g", 0.1336, 0.4117, 0], ["B", "4h", 0.0217, 0.6914, 0.5], ["B", "4h", 0.1136, 0.5473, 0.5], ["B", "4h", 0.1373, 0.967, 0.5], ["B", "4h", 0.2148, 0.8148, 0.5]], "relaxed_in": "r²SCAN", "starting_structure": "a calculated one from the Materials Project"}, "values": {"mean_charges_e": {"Tm": 1.74, "Ni": 0.22, "B": -0.49}, "mean_basin_volumes_Å3": {"Tm": 12.3, "Ni": 9.9, "B": 8.4}}, "ground_state": {"method": "r²SCAN", "program": "our DFT code", "energy_above_hull_meV_per_atom": 24, "magnetic_order_without_4f_moments": "none"}, "notes_on_the_results": {"notes": ["The remaining notes are on the crystal's structure and ground state.", "The crystal lies 24 meV per atom above another structure of this formula, one built by analogy with a form of ErNiB₄, in space group I4/mmm."]}, "run_times": {"this_property": ["Our DFT code, r²SCAN single point with Bader charges (24 atoms, 396 k-points): 25 s on 16 vCPUs (AMD EPYC)."]}}